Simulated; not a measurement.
{"formula": "Ca2NF", "space_group": "Fd-3m", "property": "point defect", "of": {"defect": "N on F's site"}, "method": {"name": "HSE06 supercell at one k-point, with the atoms held where r²SCAN left them after a search in PBEsol, and corrected for its size", "program": "VASP 6.6.1, with our DFT code for the band gap and the permittivities, and pydefect 0.10.1 for the correction", "known_error": "This sort of defect wasn't checked systematically, but donors' levels deeper than 0.1 eV were 0.3 eV from measured ones on average, and anion vacancies' 0.5 eV; it binds localised holes less deeply than our study in r²SCAN, by up to 2 eV in the widest gaps."}, "notes": ["Charges from 0 to −2 were calculated, in a supercell of 64 atoms whose images lie 9.9 Å apart. There, at one mean-value k-point, away from Γ, VASP relaxed nine defect structures with PBEsol, and then, with r²SCAN, the best at each charge that the defect held. A relaxation stops, often at its first step in the second functional, once it is predicted to gain under 4 meV more in the first or 8 meV in the second, and that gain is counted. One that runs out of steps may have up to 50 meV left. The size correction (after Kumagai and Oba) uses a static permittivity of 17.0.", "Only the nearest neighbours are listed, so longer bonds may be left out.", "The remaining notes are on the crystal's structure and ground state.", "The gap in r²SCAN is typically 20 to 30% too narrow, by our tests."], "caution": "Some of these results are doubtful; see the notes after them.", "values": {"host_band_gap_eV": 3.0, "stable_charges": [0, -1, -2], "further_charges_may_be_stable": true, "transition_levels": [{"charges": "0/-1", "above_valence_band_eV": null, "below_conduction_band_eV": null}, {"charges": "-1/-2", "above_valence_band_eV": 1.17, "below_conduction_band_eV": 1.82}]}, "structure": {"origin_choice": 2, "cell": {"a": 9.93}, "sites": [["Ca", "32e", 0.2396, 0.2396, 0.2396], ["N", "16c", 0, 0, 0], ["F", "16d", 0.5, 0.5, 0.5]], "relaxed_in": "r²SCAN", "starting_structure": "a calculated one from the Open Quantum Materials Database"}, "ground_state": {"method": "r²SCAN", "program": "our DFT code", "energy_above_hull_meV_per_atom": 0, "magnetic_order": "none"}, "notes_on_the_results": {"notes": ["VASP then ran HSE06 on three of the defect's structures and on the perfect cell, with the atoms held. Those are the states that were stable in r²SCAN or might become so, and the hybrid hasn't tested any other charge. The valence-band top is the perfect cell's highest level, moved by r²SCAN's step from its k-point to the true top, and the gap of 3.0 eV is HSE06's by our DFT code.", "As the Fermi level rises through the gap, the defect's charge goes from 0 to −1, then −2. (0/−1) isn't settled: at a charge of 0, a further hole may well be held like the one before it, but this method can't show by how much. (−1/−2) lies 1.17 eV above the valence-band top and 1.82 eV below the conduction-band bottom. It isn't known whether the defect can turn positive.", "Counting from the valence-band top, the study from r²SCAN's energies, in the same gap, has (0/−1) not settled; (−1/−2) at 1.35 eV. That study's energy at a charge of −1 isn't plain r²SCAN's, whose self-interaction tends to spread a carrier. The trapped hole's energy is taken from its orbital, as calculated in the same structure without that carrier.", "At a charge of −2, it has 6 Ca at 2.46 Å, where F had 6 Ca at 2.59 Å. At a charge of −1, with one unpaired electron and 74% of the atoms' spin on one N, it has 6 Ca at 2.51 Å, where F had 6 Ca at 2.59 Å.", "With self-interaction taken out, the study in r²SCAN traps a hole 1.35 eV from the valence-band top, at a charge of −1. Methods can differ by half an eV or more on such a carrier, even on one structure.", "HSE06 often makes so wide a gap too narrow, by a few tenths of an eV or, in the widest, by over 2 eV, so levels may lie further from one edge or both than is given, and one just inside the true gap may be missed.", "Another form of this crystal is 4 meV per atom lower, so this one may be unstable to a distortion that this supercell can't hold."]}, "run_times": {"this_property": ["Our DFT code, r²SCAN single point (16 atoms, 4×4×4 k-mesh): 9 s on 4 vCPUs (AMD EPYC).", "Our DFT code, HSE06 single point (16 atoms, 4×4×4 k-mesh): 20 s on 16 vCPUs (AMD EPYC).", "Our DFT code, r²SCAN single point with band energies (16 atoms, 4×4×4 k-mesh, bands at 4 k-points): 9 s on 4 vCPUs (AMD EPYC).", "Our DFT code, r²SCAN DFPT Γ-point phonons, permittivity and Born charges with their ground state (16 atoms, 4×4×4 k-mesh, further k-points of its own for the field's response): 19 s on 16 vCPUs (AMD EPYC).", "pydefect, finite-size charge corrections, 15 runs: 2 to 6 s each on 4 vCPUs, summing to 38 s.", "Its runs, timed or not, include those on the perfect crystal, and the semilocal search for the defect's structures."]}}